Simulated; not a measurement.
{"formula": "C14H13O5P", "space_group": "P-1", "property": "spin–orbit splittings at the band edges", "method": {"name": "r²SCAN with spin–orbit coupling", "program": "dft", "known_error": "In our tests on 11 semiconductors with no atom heavier than tellurium, r²SCAN's split-off energies were typically 5% under the measured ones (in Carrier and Wei, arXiv:cond-mat/0403409), while its gaps are usually too narrow, and its spin splittings have had only one test against measurement (Sakano et al., arXiv:1205.3005)."}, "notes": ["The bands, and so the gap, were made self-consistent with spin–orbit coupling, with no atom moved.", "The crystal has an inversion, which with time reversal keeps every level twofold, so no band's spins are split.", "Coordinates of k are in the reciprocal axes of the conventional cell.", "The remaining notes are on the crystal's structure and ground state.", "In a crystal of molecules, the gap in r²SCAN+rVV10 was typically 35 to 45% narrower than by G₀W₀ in our tests."], "structure": {"cell": {"a": 6.232, "b": 6.816, "c": 15.299, "alpha": 79.59, "beta": 84.3, "gamma": 80.43}, "sites": [["C", "2i", -0.0028, 0.1016, 0.103], ["C", "2i", 0.0873, 0.3914, 0.769], ["C", "2i", -0.0034, 0.4259, 0.2808], ["C", "2i", 0.0201, 0.7764, 0.2215], ["C", "2i", 0.0895, 0.0275, 0.824], ["C", "2i", 0.1327, 0.7197, 0.9332], ["C", "2i", 0.1883, 0.4073, 0.3234], ["C", "2i", 0.2142, 0.7559, 0.2627], ["C", "2i", 0.2179, 0.052, 0.0592], ["C", "2i", 0.303, 0.9689, 0.7904], ["C", "2i", 0.2719, 0.2128, 0.3815], ["C", "2i", 0.3438, 0.6655, 0.8989], ["C", "2i", 0.2969, 0.5744, 0.3136], ["C", "2i", 0.4295, 0.7916, 0.8271], ["H", "2i", 0.0885, 0.7032, 0.7132], ["H", "2i", 0.0678, 0.6264, 0.9912], ["H", "2i", 0.2371, 0.3786, 0.8015], ["H", "2i", 0.1938, 0.8936, 0.5333], ["H", "2i", 0.2042, 0.5124, 0.5221], ["H", "2i", 0.2151, 0.084, 0.3621], ["H", "2i", 0.3003, 0.8841, 0.2548], ["H", "2i", 0.3671, 0.0661, 0.7331], ["H", "2i", 0.4414, 0.5268, 0.928], ["H", "2i", 0.4261, 0.1539, 0.9686], ["H", "2i", 0.4458, 0.5629, 0.3467], ["H", "2i", 0.4496, 0.1823, 0.3799], ["H", "2i", 0.4048, 0.2489, 0.1998], ["P", "2i", 0.1682, 0.2175, 0.4951], ["O", "2i", 0.0781, 0.7338, 0.5016], ["O", "2i", 0.2509, 0.0093, 0.552], ["O", "2i", 0.2778, 0.3675, 0.5345], ["O", "2i", 0.2746, 0.1969, 0.996], ["O", "2i", 0.3385, 0.8906, 0.0791]], "relaxed_in": "r²SCAN+rVV10", "starting_structure": "a measured one from the Crystallography Open Database"}, "values": {"r²SCAN_gap_without_the_coupling_eV": 2.99, "r²SCAN_gap_with_the_coupling_eV": 2.99, "valence_top_at": "near k = (0.08, 0, −0.46)", "conduction_bottom_at": "near k = (0.48, 0.43, −0.12)", "valence_spin_splitting_meV": 0, "valence_spin_splitting_coefficient_α_eV_Å": 0, "conduction_spin_splitting_meV": 0, "conduction_spin_splitting_coefficient_α_eV_Å": 0}, "ground_state": {"method": "r²SCAN+rVV10", "program": "dft", "energy_above_hull_meV_per_atom": 148, "magnetic_order": "none"}, "notes_on_the_results": {"notes": ["Without the coupling, neither edge is a threefold level that lies clear of the other bands, so no split-off energy is given.", "The remaining notes are on the crystal's structure and ground state.", "Its volume ends 7% smaller than in the measured structure from which it began. The calculation leaves out thermal and zero-point expansion."]}, "run_times": {"this_property": ["r²SCAN single point, 2 runs (66 atoms): 7 s (18 k-points) and 19 s (72 k-points) on 16 vCPUs (AMD EPYC).", "r²SCAN single point with band energies, 2 runs (66 atoms, 18 k-points): 13 s (bands at 36 k-points) and 25 s (bands at 70 k-points) on 16 vCPUs.", "r²SCAN+SOC single point with band energies (66 atoms, 18 k-points, with a search for the band edges over many further k-points): 44 s on 16 vCPUs (AMD EPYC).", "Together these used 29 vCPU-minutes."]}}